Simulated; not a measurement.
{"material": "NiAl on SiGe(110)", "family": "metallic compounds on silicon and germanium", "design": {"semiconductor": "SiGe", "face": "(110)", "contact": "NiAl"}, "name": "NiAl on SiGe(110)", "semiconductor": "SiGe", "semiconductor_face": "(110)", "contact": "NiAl", "contact_structure": "CsCl type", "contact_space_group": "Pm-3m", "spin": "none, so any magnetic order is left out", "terminating_element": null, "segregated_element": null, "method": "Periodic cells of alternating semiconductor and contact, each with two interfaces and its own orientation of the contact, which takes the strain. The learned potential PET-MAD chose each cell's endings and arrangement. Our DFT code then relaxed all but the semiconductor's middle in r²SCAN (PAW, 480 eV). A barrier joins r²SCAN's Fermi level to the bulk's HSE06 band edges through the electrostatic potential in that middle, with spin–orbit coupling in the valence edge. It and the interface energy are means of the cell's two interfaces. The interface energy is against the bulk semiconductor and the strained contact, whose strain energy is the learned potential's, at the chemical potentials given, which are in the middle of any range that is left free, and against the pure element for any added atoms. That with no reservoir has each cell at the potentials that favour it least, of those that the two crystals allow. A relaxation has settled once its forces are under 0.12 eV/Å and the next step promises under 0.03 eV, or once they are under 0.35 eV/Å and two steps have gained under 0.03 eV.", "check_against_measurements": {"summary": "This method failed its comparison with measurements on such contacts. Against published barriers of 12 compound contacts on Si and Ge, half of them sputtered nitrides and most with one reading, it was 0.30 eV off (root mean square). The difference between two contacts was 0.36 eV off, which is worse than the 0.26 eV of predicting none, and had the right sign in only 7 of 18 pairs that differ by 0.2 eV or more. Three of the nitrides, including the worst miss, had an amorphous layer at the interface, which the calculation lacks, but it fails without them too. SiGe and interface energies are unchecked. So these values are this method's, and aren't known to be a real contact's.", "properties": {}}, "notes": ["every interface is clean and at 0 K; the search lets the outer 3 to 4 Å of each crystal mix, which for a reactive metal can take up most or all of the contact, as that may be only 11 Å thick", "the search is short and can miss the lowest arrangement, and the barriers have no image lowering or band bending", "the k-mesh is shifted to leave out the zone's centre, so states at a band's very edge aren't sampled; a negative barrier means that the Fermi level lies in the band, and its size is rough", "VASP supplied the band edges' small steps from the k-mesh to the true extrema, and the spin–orbit shift", "SiGe is an ordered crystal, which stands for the alloy with equal parts"], "electron_barrier_eV": 0.53, "hole_barrier_eV": 0.5, "hse06_band_gap_eV": 1.03, "interface_energy_J_per_m2": 1.06, "interface_energy_with_no_reservoir_J_per_m2": 1.52, "values_are": "means over the cells", "cells_without_a_result": 0, "barrier_standard_error_eV": 0.1, "barrier_standard_error_is": "from the 0.14 eV by which such a contact's cells usually scatter", "chemical_potentials_against_the_elements_eV": {"Si": 0.01, "Ge": 0.01, "Ni": -0.68, "Al": -0.68}, "cells": [{"contact_face": "(100)", "contact_strains_percent": [2.7, -3.2], "area_angstrom2": 65.2, "formula": "Al32Ge39Ni40Si39", "electron_barrier_eV": 0.62, "hole_barrier_eV": 0.42, "interface_energy_J_per_m2": 1.06, "k_mesh": [6, 2, 1], "largest_force_eV_per_angstrom": 0.042, "relaxation_settled": true, "thickest_mixed_layer_angstrom": 0.0, "contact_atoms": 72, "contact_atoms_over_3.6_angstrom_from_the_semiconductors": 44, "structure_from_the_learned_potential": {"lattice_angstrom": [[0.0, 5.545, 0.0], [-11.762, 0.0, 0.0], [1.947, -0.012, 38.162]], "species": ["Ni", "Ni", "Ni", "Ni", "Ni", "Ni", "Ni", "Ni", "Al", "Al", "Al", "Al", "Al", "Al", "Al", "Al", "Ni", "Ni", "Ni", "Ni", "Ni", "Ni", "Ni", "Ni", "Si", "Si", "Si", "Ge", "Ge", "Ge", "Ge", "Si", "Ge", "Ge", "Si", "Si", "Si", "Ge", "Si", "Si", "Ge", "Ge", "Si", "Si", "Si", "Ge", "Ge", "Ge", "Si", "Si", "Si", "Ge", "Ge", "Ge", "Si", "Si", "Si", "Ge", "Ge", "Ge", "Si", "Si", "Si", "Ge", "Ge", "Ge", "Si", "Si", "Si", "Ge", "Ge", "Ge", "Si", "Si", "Si", "Ge", "Ge", "Ge", "Si", "Si", "Si", "Ge", "Ge", "Ge", "Ge", "Ge", "Si", "Si", "Ge", "Si", "Si", "Si", "Ge", "Ge", "Si", "Ge", "Ge", "Ge", "Ge", "Si", "Si", "Si", "Ni", "Ni", "Ni", "Ni", "Ni", "Ni", "Ni", "Ni", "Al", "Al", "Al", "Al", "Al", "Al", "Al", "Al", "Ni", "Ni", "Ni", "Ni", "Ni", "Ni", "Ni", "Ni", "Al", "Al", "Al", "Al", "Al", "Al", "Al", "Al", "Ni", "Ni", "Ni", "Ni", "Ni", "Ni", "Ni", "Ni", "Al", "Al", "Al", "Al", "Al", "Al", "Al", "Al"], "cartesian_positions_angstrom": [[-7.339, 0.61, -16.218], [-4.412, 0.61, -16.219], [-7.336, 3.392, -16.214], [-4.416, 3.393, -16.213], [-10.299, 0.624, -16.21], [-1.452, 0.624, -16.21], [-1.447, 3.388, -16.2], [-10.304, 3.388, -16.2], [-5.875, 1.99, -14.827], [-8.829, 2.011, -14.82], [-2.922, 2.011, -14.82], [-8.792, 4.77, -14.817], [-2.959, 4.77, -14.817], [-11.756, 4.793, -14.797], [-5.875, 4.775, -14.71], [-11.755, 2.0, -14.678], [-7.38, 0.68, -13.341], [-4.37, 0.682, -13.339], [-10.198, 0.578, -13.343], [-1.553, 0.578, -13.344], [-4.433, 3.309, -13.303], [-7.317, 3.307, -13.304], [-10.264, 3.44, -13.307], [-1.486, 3.44, -13.308], [-5.875, 1.988, -12.098], [-8.939, 2.037, -12.084], [-2.808, 2.035, -12.082], [-11.756, 4.757, -12.002], [-3.147, 4.726, -11.942], [-8.599, 4.724, -11.942], [-5.874, 1.195, -9.847], [-11.756, 0.217, -9.853], [-2.052, 1.507, -9.786], [-9.695, 1.508, -9.786], [-3.82, 5.459, -9.728], [-7.93, 5.46, -9.727], [-5.877, 2.674, -7.901], [-11.756, 4.272, -7.908], [-1.93, 2.844, -7.832], [-9.824, 2.844, -7.833], [-3.938, 4.09, -7.8], [-7.814, 4.09, -7.8], [0.002, 0.012, -5.882], [-7.838, -0.001, -5.882], [-3.92, -0.001, -5.882], [-1.948, 1.397, -5.896], [-9.807, 1.397, -5.897], [-5.877, 1.374, -5.88], [-9.802, 2.772, -3.921], [-5.881, 2.772, -3.921], [-1.96, 2.772, -3.921], [0.0, 4.158, -3.921], [-7.841, 4.158, -3.921], [-3.921, 4.158, -3.921], [-7.841, 0.0, -1.96], [-3.921, 0.0, -1.96], [0.0, 0.0, -1.96], [-9.802, 1.386, -1.96], [-5.881, 1.386, -1.96], [-1.96, 1.386, -1.96], [-5.881, 2.772, 0.0], [-1.96, 2.772, 0.0], [-9.802, 2.772, 0.0], [-7.841, 4.158, 0.0], [-3.921, 4.158, 0.0], [0.0, 4.158, 0.0], [-3.921, 0.0, 1.96], [0.0, 0.0, 1.96], [-7.841, 0.0, 1.96], [-5.881, 1.386, 1.96], [-1.96, 1.386, 1.96], [-9.802, 1.386, 1.96], [-1.96, 2.772, 3.921], [-9.802, 2.772, 3.921], [-5.881, 2.772, 3.921], [-3.921, 4.158, 3.921], [0.0, 4.158, 3.921], [-7.841, 4.158, 3.921], [-0.002, -0.004, 5.883], [-7.846, -0.004, 5.883], [-3.924, 0.009, 5.883], [-1.972, 1.394, 5.895], [-9.803, 1.372, 5.88], [-5.874, 1.395, 5.895], [-11.746, 4.083, 7.798], [-7.868, 4.084, 7.798], [-5.86, 2.838, 7.833], [-1.993, 2.837, 7.831], [-3.924, 4.265, 7.908], [-9.807, 2.669, 7.901], [-0.1, 5.451, 9.726], [-7.754, 5.45, 9.727], [-1.866, 1.499, 9.784], [-5.985, 1.496, 9.784], [-3.925, 0.21, 9.851], [-9.806, 1.186, 9.841], [-0.772, 4.713, 11.94], [-7.081, 4.714, 11.942], [-3.928, 4.745, 11.998], [-6.744, 2.027, 12.082], [-1.112, 2.028, 12.084], [-9.811, 1.979, 12.094], [-5.419, 3.43, 13.305], [-2.438, 3.431, 13.306], [-8.371, 3.298, 13.304], [-11.25, 3.299, 13.303], [-2.372, 0.568, 13.342], [-5.486, 0.569, 13.341], [-8.305, 0.672, 13.336], [-11.315, 0.67, 13.338], [-3.928, 1.99, 14.678], [-9.809, 4.765, 14.71], [-3.929, 4.783, 14.798], [-6.893, 4.76, 14.815], [-0.965, 4.76, 14.816], [-6.857, 2.001, 14.819], [-1.002, 2.001, 14.82], [-9.81, 1.98, 14.827], [-2.478, 3.378, 16.2], [-5.381, 3.378, 16.2], [-5.387, 0.614, 16.209], [-2.472, 0.614, 16.21], [-8.35, 3.382, 16.213], [-11.27, 3.382, 16.213], [-8.347, 0.599, 16.218], [-11.273, 0.599, 16.218], [-6.864, 4.764, 17.649], [-3.929, 4.766, 17.653], [-0.993, 4.764, 17.649], [-9.809, 4.764, 17.651], [-6.866, 1.994, 17.648], [-3.929, 1.995, 17.645], [-0.991, 1.994, 17.648], [-9.81, 1.992, 17.659], [-5.402, 3.378, 19.082], [-2.456, 3.378, 19.081], [-11.283, 3.378, 19.081], [-8.337, 3.378, 19.08], [-5.401, 0.606, 19.081], [-2.456, 0.606, 19.08], [-11.282, 0.607, 19.082], [-8.337, 0.606, 19.082], [-6.874, 4.763, 20.513], [-3.928, 4.763, 20.512], [-0.983, 4.763, 20.513], [-9.809, 4.765, 20.51], [-6.871, 1.993, 20.514], [-3.928, 1.991, 20.503], [-0.986, 1.993, 20.514], [-9.809, 1.993, 20.518]]}, "structure_relaxed_in_r2scan": {"lattice_angstrom": [[0.0, 5.545, 0.0], [-11.762, 0.0, 0.0], [1.948, -0.012, 38.137]], "species": ["Ni", "Ni", "Ni", "Ni", "Ni", "Ni", "Ni", "Ni", "Al", "Al", "Al", "Al", "Al", "Al", "Al", "Al", "Ni", "Ni", "Ni", "Ni", "Ni", "Ni", "Ni", "Ni", "Si", "Si", "Si", "Ge", "Ge", "Ge", "Ge", "Si", "Ge", "Ge", "Si", "Si", "Si", "Ge", "Si", "Si", "Ge", "Ge", "Si", "Si", "Si", "Ge", "Ge", "Ge", "Si", "Si", "Si", "Ge", "Ge", "Ge", "Si", "Si", "Si", "Ge", "Ge", "Ge", "Si", "Si", "Si", "Ge", "Ge", "Ge", "Si", "Si", "Si", "Ge", "Ge", "Ge", "Si", "Si", "Si", "Ge", "Ge", "Ge", "Si", "Si", "Si", "Ge", "Ge", "Ge", "Ge", "Ge", "Si", "Si", "Ge", "Si", "Si", "Si", "Ge", "Ge", "Si", "Ge", "Ge", "Ge", "Ge", "Si", "Si", "Si", "Ni", "Ni", "Ni", "Ni", "Ni", "Ni", "Ni", "Ni", "Al", "Al", "Al", "Al", "Al", "Al", "Al", "Al", "Ni", "Ni", "Ni", "Ni", "Ni", "Ni", "Ni", "Ni", "Al", "Al", "Al", "Al", "Al", "Al", "Al", "Al", "Ni", "Ni", "Ni", "Ni", "Ni", "Ni", "Ni", "Ni", "Al", "Al", "Al", "Al", "Al", "Al", "Al", "Al"], "cartesian_positions_angstrom": [[-7.334, 0.614, -16.179], [-4.417, 0.614, -16.179], [-7.318, 3.39, -16.176], [-4.432, 3.39, -16.177], [-10.3, 0.624, -16.169], [-1.451, 0.624, -16.169], [-1.433, 3.397, -16.164], [-10.319, 3.397, -16.163], [-5.876, 1.984, -14.794], [-8.833, 2.018, -14.802], [-2.918, 2.018, -14.802], [-8.783, 4.768, -14.798], [-2.969, 4.768, -14.798], [-11.757, 4.802, -14.764], [-5.876, 4.778, -14.673], [-11.757, 2.004, -14.641], [-7.415, 0.696, -13.324], [-4.337, 0.696, -13.324], [-10.171, 0.569, -13.336], [-1.581, 0.569, -13.336], [-4.422, 3.286, -13.297], [-7.33, 3.286, -13.298], [-10.248, 3.468, -13.301], [-1.504, 3.468, -13.3], [-5.876, 1.977, -12.116], [-8.946, 2.054, -12.063], [-2.806, 2.053, -12.062], [-11.757, 4.781, -12.022], [-3.155, 4.707, -11.928], [-8.596, 4.707, -11.928], [-5.876, 1.202, -9.849], [-11.757, 0.202, -9.844], [-2.053, 1.5, -9.787], [-9.7, 1.499, -9.788], [-3.821, 5.463, -9.716], [-7.931, 5.463, -9.716], [-5.877, 2.667, -7.89], [-11.758, 4.27, -7.898], [-1.933, 2.839, -7.828], [-9.821, 2.838, -7.828], [-3.942, 4.087, -7.799], [-7.813, 4.086, -7.799], [0.002, 0.014, -5.878], [-7.833, -0.004, -5.884], [-3.923, -0.004, -5.884], [-1.948, 1.395, -5.896], [-9.808, 1.395, -5.896], [-5.878, 1.371, -5.876], [-9.802, 2.772, -3.921], [-5.881, 2.772, -3.921], [-1.96, 2.772, -3.921], [0.0, 4.158, -3.921], [-7.841, 4.158, -3.921], [-3.921, 4.158, -3.921], [-7.841, 0.0, -1.96], [-3.921, 0.0, -1.96], [0.0, 0.0, -1.96], [-9.802, 1.386, -1.96], [-5.881, 1.386, -1.96], [-1.96, 1.386, -1.96], [-5.881, 2.772, 0.0], [-1.96, 2.772, 0.0], [-9.802, 2.772, 0.0], [-7.841, 4.158, 0.0], [-3.921, 4.158, 0.0], [0.0, 4.158, 0.0], [-3.921, 0.0, 1.96], [0.0, 0.0, 1.96], [-7.841, 0.0, 1.96], [-5.881, 1.386, 1.96], [-1.96, 1.386, 1.96], [-9.802, 1.386, 1.96], [-1.96, 2.772, 3.921], [-9.802, 2.772, 3.921], [-5.881, 2.772, 3.921], [-3.921, 4.158, 3.921], [0.0, 4.158, 3.921], [-7.841, 4.158, 3.921], [0.003, -0.006, 5.885], [-7.849, -0.006, 5.886], [-3.923, 0.012, 5.88], [-1.972, 1.393, 5.896], [-9.804, 1.37, 5.876], [-5.874, 1.393, 5.896], [-11.741, 4.082, 7.8], [-7.869, 4.082, 7.8], [-5.861, 2.834, 7.831], [-1.987, 2.834, 7.83], [-3.924, 4.266, 7.899], [-9.805, 2.663, 7.892], [-0.099, 5.456, 9.719], [-7.751, 5.456, 9.719], [-1.867, 1.492, 9.789], [-5.983, 1.492, 9.79], [-3.925, 0.196, 9.846], [-9.806, 1.196, 9.85], [-0.765, 4.697, 11.93], [-7.087, 4.697, 11.93], [-3.927, 4.774, 12.024], [-6.737, 2.044, 12.066], [-1.116, 2.045, 12.066], [-9.808, 1.967, 12.119], [-5.434, 3.458, 13.303], [-2.419, 3.458, 13.304], [-8.354, 3.276, 13.301], [-11.261, 3.276, 13.301], [-2.34, 0.559, 13.339], [-5.514, 0.559, 13.34], [-8.268, 0.686, 13.327], [-11.348, 0.686, 13.328], [-3.927, 1.994, 14.644], [-9.808, 4.767, 14.677], [-3.927, 4.792, 14.768], [-6.901, 4.758, 14.802], [-0.954, 4.758, 14.802], [-6.851, 2.008, 14.806], [-1.004, 2.008, 14.806], [-9.808, 1.974, 14.798], [-2.49, 3.386, 16.169], [-5.365, 3.386, 16.169], [-5.383, 0.614, 16.173], [-2.472, 0.614, 16.174], [-8.365, 3.379, 16.182], [-11.251, 3.379, 16.182], [-8.35, 0.603, 16.184], [-11.267, 0.604, 16.184], [-6.869, 4.766, 17.631], [-3.928, 4.767, 17.642], [-0.986, 4.766, 17.631], [-9.808, 4.764, 17.641], [-6.864, 1.996, 17.63], [-3.928, 1.999, 17.63], [-0.99, 1.996, 17.63], [-9.808, 1.994, 17.651], [-5.411, 3.381, 19.069], [-2.444, 3.38, 19.068], [-11.292, 3.381, 19.075], [-8.325, 3.38, 19.075], [-5.397, 0.608, 19.066], [-2.458, 0.609, 19.066], [-11.278, 0.609, 19.078], [-8.339, 0.609, 19.078], [-6.867, 4.766, 20.512], [-3.928, 4.764, 20.502], [-0.989, 4.766, 20.512], [-9.808, 4.767, 20.501], [-6.872, 1.995, 20.513], [-3.928, 1.994, 20.492], [-0.984, 1.995, 20.513], [-9.808, 1.998, 20.513]]}}, {"contact_face": "(110)", "contact_strains_percent": [-3.2, -3.2], "area_angstrom2": 43.5, "formula": "Al28Ge28Ni26Si28", "electron_barrier_eV": 0.45, "hole_barrier_eV": 0.59, "interface_energy_J_per_m2": 1.05, "k_mesh": [4, 4, 1], "largest_force_eV_per_angstrom": 0.067, "relaxation_settled": true, "thickest_mixed_layer_angstrom": 0.0, "contact_atoms": 54, "contact_atoms_over_3.6_angstrom_from_the_semiconductors": 40, "structure_from_the_learned_potential": {"lattice_angstrom": [[3.921, 5.545, 0.0], [-3.921, 5.545, 0.0], [1.921, 2.763, 42.01]], "species": ["Al", "Al", "Al", "Al", "Ni", "Ni", "Ni", "Ni", "Ni", "Ni", "Al", "Al", "Ni", "Al", "Al", "Si", "Si", "Ge", "Ge", "Ge", "Ge", "Si", "Si", "Si", "Si", "Ge", "Ge", "Si", "Si", "Ge", "Ge", "Si", "Si", "Ge", "Ge", "Si", "Si", "Ge", "Ge", "Si", "Si", "Ge", "Ge", "Si", "Si", "Ge", "Ge", "Si", "Si", "Ge", "Ge", "Si", "Si", "Ge", "Ge", "Si", "Si", "Ge", "Ge", "Ge", "Ge", "Si", "Si", "Si", "Si", "Ge", "Ge", "Ge", "Ge", "Si", "Si", "Al", "Al", "Ni", "Al", "Al", "Ni", "Ni", "Ni", "Ni", "Ni", "Ni", "Al", "Al", "Al", "Al", "Ni", "Al", "Ni", "Al", "Ni", "Al", "Ni", "Al", "Ni", "Al", "Ni", "Al", "Ni", "Al", "Ni", "Al", "Ni", "Al", "Ni", "Al", "Ni", "Al", "Ni", "Al"], "cartesian_positions_angstrom": [[0.009, 0.157, -17.908], [0.01, 5.69, -17.878], [0.009, 2.889, -17.844], [0.01, 8.421, -17.81], [1.966, 7.071, -17.894], [-1.946, 7.071, -17.89], [1.975, 4.276, -17.854], [-1.956, 4.278, -17.854], [0.009, 9.98, -15.901], [0.009, 4.263, -15.868], [1.888, 5.683, -15.897], [-1.868, 5.684, -15.896], [0.004, 1.544, -15.715], [1.865, 8.47, -15.74], [-1.847, 8.469, -15.738], [0.014, 5.422, -13.922], [0.015, 10.962, -13.878], [-1.956, 6.944, -13.639], [1.991, 6.946, -13.64], [0.013, 4.171, -11.84], [0.012, 9.702, -11.804], [1.975, 8.338, -11.734], [-1.953, 8.337, -11.734], [0.008, 5.538, -9.848], [0.008, 11.086, -9.833], [-1.951, 6.926, -9.794], [1.97, 6.926, -9.795], [-1.955, 8.318, -7.839], [1.966, 8.318, -7.84], [0.007, 4.161, -7.867], [0.006, 9.704, -7.858], [-3.918, 5.543, -5.889], [0.003, 5.542, -5.892], [-1.956, 6.929, -5.88], [1.964, 6.929, -5.88], [-1.96, 8.317, -3.921], [-1.96, 2.772, -3.921], [0.0, 9.703, -3.921], [0.0, 4.158, -3.921], [0.0, 0.0, -1.96], [0.0, 5.545, -1.96], [-1.96, 6.931, -1.96], [1.96, 6.931, -1.96], [-1.96, 8.317, 0.0], [-1.96, 2.772, 0.0], [0.0, 9.703, 0.0], [0.0, 4.158, 0.0], [-3.921, 5.545, 1.96], [0.0, 5.545, 1.96], [-1.96, 6.931, 1.96], [1.96, 6.931, 1.96], [1.96, 2.772, 3.921], [-1.96, 2.772, 3.921], [0.0, 9.703, 3.921], [0.0, 4.158, 3.921], [-3.925, 5.548, 5.878], [-0.005, 5.548, 5.877], [-1.964, 6.936, 5.898], [1.957, 6.933, 5.892], [-0.006, 4.151, 7.829], [-0.006, 9.697, 7.831], [1.953, 8.312, 7.868], [-1.967, 8.309, 7.882], [-0.014, 5.561, 9.768], [-0.007, 11.107, 9.771], [1.95, 6.925, 9.837], [-1.969, 6.938, 9.872], [-0.018, 4.165, 11.672], [0.005, 9.711, 11.676], [1.95, 8.184, 11.912], [-1.973, 8.186, 11.953], [0.076, 5.689, 13.769], [3.785, 5.692, 13.773], [-2.001, 4.309, 13.747], [0.055, 2.905, 13.929], [-0.112, 8.446, 13.934], [-1.989, 7.025, 13.9], [1.933, 7.203, 13.934], [-0.023, 7.04, 15.888], [-0.034, 1.5, 15.888], [-0.026, 4.291, 15.922], [-0.033, 9.836, 15.929], [1.931, 5.641, 15.845], [-1.99, 5.655, 15.88], [1.931, 2.911, 15.912], [-1.99, 2.922, 15.942], [-1.989, 4.288, 17.95], [-0.029, 2.892, 17.967], [-1.99, 7.055, 17.963], [-0.028, 5.67, 17.968], [1.932, 4.283, 17.954], [-0.029, 8.435, 17.968], [1.931, 7.042, 17.969], [-0.031, 0.127, 17.97], [-0.029, 9.824, 20.024], [-1.99, 2.896, 20.023], [-0.029, 1.51, 20.022], [-1.99, 5.666, 20.022], [-0.029, 4.279, 20.021], [1.931, 2.896, 20.022], [-0.029, 7.054, 20.022], [1.931, 5.666, 20.024], [1.931, 4.287, 22.094], [-0.029, 8.435, 22.078], [1.931, 7.054, 22.082], [-0.028, 0.126, 22.077], [-1.99, 4.283, 22.091], [-0.03, 2.89, 22.077], [-1.99, 7.042, 22.076], [-0.031, 5.67, 22.076]]}, "structure_relaxed_in_r2scan": {"lattice_angstrom": [[3.921, 5.545, 0.0], [-3.921, 5.545, 0.0], [1.927, 2.782, 42.042]], "species": ["Al", "Al", "Al", "Al", "Ni", "Ni", "Ni", "Ni", "Ni", "Ni", "Al", "Al", "Ni", "Al", "Al", "Si", "Si", "Ge", "Ge", "Ge", "Ge", "Si", "Si", "Si", "Si", "Ge", "Ge", "Si", "Si", "Ge", "Ge", "Si", "Si", "Ge", "Ge", "Si", "Si", "Ge", "Ge", "Si", "Si", "Ge", "Ge", "Si", "Si", "Ge", "Ge", "Si", "Si", "Ge", "Ge", "Si", "Si", "Ge", "Ge", "Si", "Si", "Ge", "Ge", "Ge", "Ge", "Si", "Si", "Si", "Si", "Ge", "Ge", "Ge", "Ge", "Si", "Si", "Al", "Al", "Ni", "Al", "Al", "Ni", "Ni", "Ni", "Ni", "Ni", "Ni", "Al", "Al", "Al", "Al", "Ni", "Al", "Ni", "Al", "Ni", "Al", "Ni", "Al", "Ni", "Al", "Ni", "Al", "Ni", "Al", "Ni", "Al", "Ni", "Al", "Ni", "Al", "Ni", "Al", "Ni", "Al"], "cartesian_positions_angstrom": [[0.006, 0.132, -17.883], [0.006, 5.668, -17.894], [0.006, 2.864, -17.808], [0.006, 8.388, -17.792], [1.969, 7.042, -17.918], [-1.957, 7.042, -17.919], [1.97, 4.258, -17.849], [-1.958, 4.258, -17.85], [0.006, 9.966, -15.857], [0.006, 4.259, -15.84], [1.882, 5.67, -15.893], [-1.87, 5.67, -15.893], [0.005, 1.516, -15.629], [1.872, 8.452, -15.749], [-1.861, 8.452, -15.749], [0.007, 5.422, -13.905], [0.008, 10.978, -13.841], [-1.956, 6.954, -13.617], [1.972, 6.955, -13.618], [0.007, 4.186, -11.811], [0.006, 9.724, -11.775], [1.968, 8.36, -11.705], [-1.955, 8.36, -11.705], [0.005, 5.551, -9.829], [0.005, 11.105, -9.815], [-1.952, 6.94, -9.782], [1.962, 6.94, -9.783], [-1.955, 8.326, -7.834], [1.962, 8.326, -7.835], [0.004, 4.17, -7.859], [0.004, 9.719, -7.851], [-3.918, 5.548, -5.881], [0.002, 5.545, -5.886], [-1.957, 6.939, -5.879], [1.962, 6.939, -5.879], [-1.96, 8.317, -3.921], [-1.96, 2.772, -3.921], [0.0, 9.703, -3.921], [0.0, 4.158, -3.921], [0.0, 0.0, -1.96], [0.0, 5.545, -1.96], [-1.96, 6.931, -1.96], [1.96, 6.931, -1.96], [-1.96, 8.317, 0.0], [-1.96, 2.772, 0.0], [0.0, 9.703, 0.0], [0.0, 4.158, 0.0], [-3.921, 5.545, 1.96], [0.0, 5.545, 1.96], [-1.96, 6.931, 1.96], [1.96, 6.931, 1.96], [1.96, 2.772, 3.921], [-1.96, 2.772, 3.921], [0.0, 9.703, 3.921], [0.0, 4.158, 3.921], [-3.925, 5.55, 5.872], [-0.002, 5.55, 5.871], [-1.964, 6.94, 5.893], [1.957, 6.942, 5.889], [-0.002, 4.167, 7.819], [-0.009, 9.712, 7.821], [1.954, 8.332, 7.851], [-1.966, 8.322, 7.863], [-0.009, 5.586, 9.74], [-0.008, 11.131, 9.742], [1.952, 6.951, 9.81], [-1.968, 6.956, 9.845], [-0.011, 4.181, 11.649], [-0.005, 9.726, 11.653], [1.95, 8.206, 11.875], [-1.973, 8.192, 11.937], [0.068, 5.679, 13.779], [3.801, 5.681, 13.782], [-1.992, 4.288, 13.663], [0.059, 2.899, 13.923], [-0.11, 8.442, 13.926], [-1.985, 7.032, 13.872], [1.936, 7.193, 13.889], [-0.023, 7.032, 15.879], [-0.03, 1.489, 15.88], [-0.03, 4.272, 15.947], [-0.024, 9.816, 15.949], [1.934, 5.618, 15.823], [-1.987, 5.638, 15.838], [1.934, 2.899, 15.922], [-1.987, 2.907, 15.913], [-1.987, 4.277, 17.906], [-0.031, 2.876, 17.98], [-1.988, 7.042, 17.968], [-0.028, 5.663, 17.966], [1.934, 4.277, 17.981], [-0.024, 8.42, 17.98], [1.932, 7.02, 17.946], [-0.026, 0.119, 17.966], [-0.028, 9.815, 20.034], [-1.988, 2.885, 20.019], [-0.028, 1.493, 20.035], [-1.988, 5.658, 20.027], [-0.028, 4.27, 20.035], [1.932, 2.885, 20.05], [-0.028, 7.038, 20.034], [1.933, 5.658, 20.042], [1.933, 4.28, 22.164], [-0.031, 8.423, 22.089], [1.933, 7.045, 22.101], [-0.029, 0.122, 22.104], [-1.988, 4.28, 22.088], [-0.024, 2.878, 22.09], [-1.988, 7.023, 22.124], [-0.027, 5.667, 22.104]]}}], "notes_on_the_results": {"notes": ["the search could add or remove atoms at the chemical potentials given, as if from a reservoir, and the interface energy includes what that gained; had the two crystals been their only source, with pure elements left over, the same cells would give 1.52 J/m², or less if those elements reacted in turn"]}, "run_times": ["structure search with the learned potential PET-MAD, 3 runs (110 to 161 atoms): 636 to 865 s each on 16 vCPUs (AMD EPYC).", "r²SCAN relaxation in our DFT code, 2 runs (110 to 150 atoms): 76 to 427 s each on 16 vCPUs (AMD EPYC, Intel Xeon).", "r²SCAN single point in our DFT code (150 atoms): 648 s on 16 vCPUs (AMD EPYC).", "r²SCAN single point in our DFT code (110 atoms): 85 s on 16 vCPUs (AMD EPYC)."]}